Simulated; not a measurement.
{"formula": "Zn2Ge2AsP3", "space_group": "C2", "property": "surface energy and band edges", "of": {"face": "(1 1 -1)", "terminations": ["ZnGeAsP, with ZnGeP2 at 1.94 Å beneath it as cut", "ZnGeP2, with ZnGeAsP at 1.94 Å beneath it as cut"]}, "method": {"name": "r²SCAN on a slab, with HSE06 for the band edges that are marked so", "program": "dft", "known_error": "In our tests on ten faces, ionisation energies were on average 0.4 eV off in HSE06 and 0.8 in r²SCAN, and up to 1.1 and 1.7 too low (MgO), and seven faces' affinities 0.3 and 0.4 eV off on average, and up to 0.9 and 1.2; the surface energy is untested."}, "notes": ["The band edges are the crystal's own, and leave out the face's states in the gap, which either side may hold.", "The cut breaks 4.7 Ge–P (2.34 to 2.35 Å), 2.4 Zn–As (2.44 Å) and 2.4 Zn–P (2.37 Å) bonds per nm², for the two new faces together.", "The slab's two sides differ, so its energy and stress are their means, and any pair of numbers is in the order of the terminations.", "The slab is bare and stoichiometric. A learned potential (PET-OMat) chose its cut and starting positions, from which r²SCAN relaxed it, with its middle held. A reconstruction may have been missed.", "The remaining notes are on the crystal's structure and ground state.", "The gap in r²SCAN is typically 20 to 30% too narrow, by our tests."], "values": {"mean_surface_energy_J_per_m2": 0.83, "ionisation_energy_eV": [5.24, 5.38], "electron_affinity_eV": [3.89, 4.04], "ionisation_energy_hse06_eV": [5.47, 5.62], "electron_affinity_hse06_eV": [3.67, 3.83], "empty_surface_states_below_conduction_bottom_eV": 0.7, "mean_tensile_surface_stress_averaged_over_directions_N_per_m": 0.7, "outer_atoms_move_out_from_slab_middle_A": [{"P": 0.33, "As": 0.15, "Ge": -0.44, "Zn": -0.43}, {"Zn": -0.34, "P": {"least": 0.07, "greatest": 0.29}, "Ge": -0.43}]}, "structure": {"cell": {"a": 12.142, "b": 5.493, "c": 5.511, "beta": 116.76}, "sites": [["Zn", "4c", 0.1291, 0, 0.8699], ["Ge", "4c", 0.1263, 0.5134, 0.381], ["As", "2a", 0, 0.2564, 0], ["P", "2b", 0, 0.7553, 0.5], ["P", "4c", 0.2501, 0.2594, 0.7441]], "relaxed_in": "r²SCAN", "starting_structure": "a calculated one from the Open Quantum Materials Database", "slab": {"atoms": 40, "thickness_A": 19.5, "surface_cell": {"a": 6.66, "b": 6.68, "gamma": 108.7}}}, "ground_state": {"method": "r²SCAN", "program": "dft", "energy_above_hull_meV_per_atom": 4, "magnetic_order": "none"}, "notes_on_the_results": {"notes": ["Another cut of this face gives 0.85 J/m², as the mean of its two sides."]}, "run_times": {"this_property": ["The learned potential PET-OMat, first guess at the structure, which DFT may not use (8 atoms): 8 s on 4 vCPUs (Intel Xeon).", "The learned potential PET-OMat, screening and relaxations of candidate slabs, 3 runs (at most 128 atoms): from 65 s (1 face) to 4.4 min (15 faces) on 16 vCPUs (AMD EPYC), summing to 6.6 min.", "r²SCAN single point, 33 runs: from 16 s (48 atoms, 6 k-points, cell with vacuum) to 9.6 min (80 atoms, 54 k-points, cell with vacuum) on 16 vCPUs (Intel Xeon), summing to 52 min.", "r²SCAN single point, 14 runs: from 10 s (8 atoms, 80 k-points) to 2.8 min (48 atoms, 18 k-points, cell with vacuum) on 4 vCPUs (Intel Xeon), summing to 11 min.", "r²SCAN relaxation in a fixed cell, 4 runs (cell with vacuum): from 65 s (24 atoms, 9 k-points, 5 steps) to 3.5 min (48 atoms, 6 k-points, 7 steps) on 4 vCPUs, summing to 6.8 min.", "r²SCAN relaxation in a fixed cell, 11 runs (cell with vacuum): from 30 s (24 atoms, 9 k-points, 7 steps) to 3.8 min (80 atoms, 12 k-points, 7 steps) on 16 vCPUs (Intel Xeon), summing to 19 min.", "r²SCAN single point with band energies, 6 runs (cell with vacuum): from 99 s (40 atoms, 25 k-points, bands at 20 k-points) to 6.0 min (64 atoms, 18 k-points, bands at 22 k-points) on 16 vCPUs (Intel Xeon), summing to 20 min.", "r²SCAN single point with band energies, 2 runs (8 atoms, bands at 1 k-point): 9 s (50 k-points) and 14 s (5×5×5 k-mesh) on 4 vCPUs (Intel Xeon).", "HSE06 single point with band energies (8 atoms, 5×5×5 k-mesh, bands at 4 k-points): 49 s on 16 vCPUs (Intel Xeon).", "HSE06 single point, 7 runs (cell with vacuum): from 82 s (24 atoms, 9 k-points) to 7.5 min (48 atoms, 6 k-points) on 16 vCPUs (Intel Xeon), summing to 23 min.", "Together these used 33 vCPU-hours.", "These runs were for 8 cuts of its faces together."]}}